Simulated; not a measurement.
{"formula": "Ti5Ta2Pd", "space_group": "Fmm2", "property": "relaxed structure and formation energy", "method": {"name": "r²SCAN", "program": "dft", "known_error": "On alloys and other crystals with few anions or none in our tests, it missed measured formation enthalpies by 0.05 eV per atom and volumes by 1.5% on average. Its competing phases and elements may have used any of our builds. Put on one zero, their energies agreed within 0.13 meV per atom in nine of ten, but about one magnetic run in fifty ended in another state."}, "notes": ["A learned potential took the relaxation's first steps, and DFT finished it. No distortion of lower symmetry was looked for, except any that an order of spins or orbitals brings, so the crystal may be unstable against one.", "The values with spin–orbit coupling rest on a further run, with no atom moved and the spins started along c. All the others leave it out.", "The hull is built from a list of measured and predicted phases of these elements, in the same method. Most of those were relaxed by a learned potential and then loosely by DFT, which in a few left the potential's cell as it was.", "In our tests the cohesive energies of 22 transition metals missed by 0.4 eV per atom on average, and a compound carries its elements' errors in proportion.", "The states at the Fermi level are averaged over about 0.1 eV.", "A label such as Ti1 counts that element's sites, in the structure's order.", "The formation energy is relative to ω-Ti (lower in r²SCAN than its usual form), bcc Ta and fcc Pd (ferromagnetic in r²SCAN, unlike the real metal; the moments lower that metal by about 10 meV per Pd atom).", "Our list of phases has no other structure of this formula, so none was compared."], "caution": "Some of these results are doubtful; see the notes after them.", "values": {"formation_energy_eV_per_atom": -0.069, "energy_above_hull_meV_per_atom": 104, "cohesive_energy_eV_per_atom": 5.5, "band_gap_eV": 0.0, "states_at_fermi_level_per_eV_per_atom": 1.09, "unenhanced_sommerfeld_coefficient_mJ_per_K2_per_mol_of_atoms": 2.57, "density_g_per_cm3": 8.75, "volume_Å3_per_atom": 16.78, "magnetic_order": "ferromagnetic", "kind_of_order_is_decided_in_this_method": false, "net_moment_μB_per_formula_unit": 0.18, "formation_energy_with_spin_orbit_eV_per_atom": -0.073, "band_gap_with_spin_orbit_eV": 0.0, "dimensions_of_bonding": 3, "is_polar": true, "nearest_neighbours_Å": {"Ti–Ti": 2.68, "Ti–Ta": 2.74, "Ti–Pd": 2.78}, "neighbours": {"Ti1": "8 Ti (2 at 2.68, 4 at 2.80 and 2 at 2.93 Å), 4 Ta (2 at 2.94 and 2 at 3.53 Å) and 2 Pd at 3.23 Å", "Ti2": "4 Ta (2 at 2.77 and 2 at 2.85 Å), 2 Pd at 2.78 Å and 8 Ti (2 at 2.80 and 6 at 3.17 to 3.29 Å)", "Ti3": "8 Ti at 2.68 to 3.32 Å, 4 Ta (2 at 2.74 and 2 at 2.83 Å) and 2 Pd at 2.79 and 2.82 Å", "Ta": "10 Ti (9 at 2.74 to 2.94 and 1 at 3.53 Å), 2 Ta at 3.22 Å and 2 Pd at 3.23 and 3.24 Å", "Pd": "10 Ti (8 at 2.78 to 2.82 and 2 at 3.23 Å) and 4 Ta (2 at 3.23 and 2 at 3.24 Å)"}, "lowest_mixture_of_other_formulas": [{"formula": "Ti3Pd", "space_group": "Pm-3n", "share_of_atoms": 0.5, "formation_energy_eV_per_atom": -0.342, "structure_is_from": "the Materials Project"}, {"formula": "Ta", "space_group": "P-42_1m", "share_of_atoms": 0.25, "formation_energy_eV_per_atom": -0.01, "lies_below_the_elements_reference": true, "structure_is_from": "the Materials Project"}, {"formula": "Ti", "share_of_atoms": 0.25}], "energy_above_that_mixture_meV_per_atom": 104}, "structure": {"cell": {"a": 6.432, "b": 9.084, "c": 9.189}, "sites": [["Ti", "4a", 0, 0, 0], ["Ti", "8b", 0.25, 0.25, 0.0303], ["Ti", "8d", 0.2418, 0, 0.2706], ["Ta", "8c", 0, 0.2398, 0.7856], ["Pd", "4a", 0, 0, 0.5261]], "relaxed_in": "r²SCAN", "before_relaxation": {"source": "a calculated one from the Alexandria database", "space_group": "Fmm2", "cell": {"a": 6.469, "b": 9.103, "c": 9.199}, "sites": [["Ti", "4a", 0, 0, 0], ["Ti", "8b", 0.25, 0.25, 0.0307], ["Ti", "8d", 0.2408, 0, 0.2703], ["Ta", "8c", 0, 0.2391, 0.7856], ["Pd", "4a", 0, 0, 0.5261]]}}, "notes_on_the_results": {"notes": ["The magnetic order is undecided, since the lowest states are too close to rank with confidence. DFT often gives a metal weak moments that the real one lacks, so this one's may not be real.", "Its states at the Fermi level have no value with spin–orbit coupling, since the ground state and the further runs with it and without it don't all have the same net moment, which may or may not be the coupling's doing."]}, "run_times": {"relaxation_and_ground_state": ["The learned potential PET-MAD, first guess at the structure, which DFT may not use (8 atoms): 9 s on 4 vCPUs (Intel Xeon).", "r²SCAN single point, 4 runs (8 atoms): from 16 s (256 k-points, light settings) to 34 s (256 k-points, spin-polarised, light settings) on 4 vCPUs (Intel Xeon), summing to 1.8 min.", "r²SCAN single point, 7 runs (spin-polarised): from 17 s (16 atoms, 128 k-points, light settings) to 2.8 min (16 atoms, 384 k-points) on 16 vCPUs, summing to 6.7 min.", "r²SCAN relaxation, 4 runs: from 32 s (8 atoms, 768 k-points, 7 steps) to 6.0 min (16 atoms, 384 k-points, spin-polarised, 7 steps) on 16 vCPUs, summing to 11 min.", "r²SCAN single point with band energies (8 atoms, 768 k-points, bands at 280 k-points, spin-polarised): 66 s on 16 vCPUs (Intel Xeon).", "r²SCAN single point with density of states (8 atoms, 6×6×6 k-mesh, 12×12×12 k-mesh for the density of states, spin-polarised): 20 s on 16 vCPUs (AMD EPYC).", "r²SCAN+SOC single point with density of states (8 atoms, 6×6×6 k-mesh, 12×12×12 k-mesh for the density of states): 67 s on 16 vCPUs (AMD EPYC).", "Together these used 5.5 vCPU-hours."]}}